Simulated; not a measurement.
{"series": "Core levels after adsorption of the chlorosilanes on bare Ir(111)", "what_changes": "the number of Cl", "about": "These values are gathered from the members' own records, and the series may have further members that aren't given here. A pair of members is compared in the methods that have both. The methods disagree on it if two put it in opposite orders, each by more than any stated margin, and it's otherwise too close to tell if one is within that margin. Signs are counted likewise. A percentage is null where the mean size is within the margin. Agreement between methods doesn't show that they're right.", "quantities": [{"quantity": "Si 2p3/2 binding energy from the Fermi level, in eV", "methods_and_checks": ["Plane-wave PAW DFT in VASP 6.6.1, as the difference of total energies with and without a core hole, corrected on a surface for the hole's periodic images. Each functional takes the same structure, which r²SCAN+rVV10 in our DFT code relaxed, mostly from a learned potential's proposal. Each element's binding energies are tied to one measured line, so the functionals' agreement on their size shows little, and it's their changes between members that test them. The runs have a frozen core, and on our test molecules r²SCAN's 2p shifts of Al, Si, P and S were on average 6 to 7% larger than all-electron PySCF's, by up to 0.6 eV, and some metals' were off by as large a share or more. A small shift whose initial- and final-state parts nearly cancel can be off by a larger one. A member with unlike atoms of an element gives the sort that its note names. Unless the quantity names an element, that atom can be of another element from one member to the next, as the one that binds comes first. Outside metals each face has its own zero, its vacuum level, so a change of binding energy between faces includes that of their potentials, and spectra wouldn't show it as it stands. Members can differ in their site and coverage, and their own records have the known errors."], "members": [{"member": "SiHCl3", "note": "2p3/2 of Si in SiHCl3, bonded to H and 3 Cl, and to Ir of the surface; its sort is unchecked against measurements", "r²SCAN": 100.88, "RPBE": 100.86, "PBEsol": 100.88}, {"member": "SiCl4", "note": "2p3/2 of Si in SiCl4, bonded to 4 Cl, and to Ir of the surface; its sort is unchecked against measurements", "r²SCAN": 101.48, "RPBE": 101.4, "PBEsol": 101.42}], "agreement": {"margin": 0.1, "all methods": {"on_each_member's_sign": {"agree": 2, "disagree": 0}, "on_each_pair's_order": {"agree": 1, "disagree": 0}}, "RPBE against r²SCAN": {"on_each_member's_sign": {"agree": 2, "disagree": 0}, "on_each_pair's_order": {"agree": 1, "disagree": 0}, "mean_difference": -0.05, "mean_absolute_difference_as_percent_of_the_mean_size": 0.0, "mean_absolute_difference_in_changes_between_members_as_percent_of_their_mean_size": 10.0}, "PBEsol against r²SCAN": {"on_each_member's_sign": {"agree": 2, "disagree": 0}, "on_each_pair's_order": {"agree": 1, "disagree": 0}, "mean_difference": -0.03, "mean_absolute_difference_as_percent_of_the_mean_size": 0.0, "mean_absolute_difference_in_changes_between_members_as_percent_of_their_mean_size": 10.0}}}, {"quantity": "shift of the named atom's line from the free molecule's, in eV", "methods_and_checks": ["Plane-wave PAW DFT in VASP 6.6.1, as the difference of total energies with and without a core hole, corrected on a surface for the hole's periodic images. Each functional takes the same structure, which r²SCAN+rVV10 in our DFT code relaxed, mostly from a learned potential's proposal. Each element's binding energies are tied to one measured line, so the functionals' agreement on their size shows little, and it's their changes between members that test them. The runs have a frozen core, and on our test molecules r²SCAN's 2p shifts of Al, Si, P and S were on average 6 to 7% larger than all-electron PySCF's, by up to 0.6 eV, and some metals' were off by as large a share or more. A small shift whose initial- and final-state parts nearly cancel can be off by a larger one. A member with unlike atoms of an element gives the sort that its note names. Unless the quantity names an element, that atom can be of another element from one member to the next, as the one that binds comes first. Outside metals each face has its own zero, its vacuum level, so a change of binding energy between faces includes that of their potentials, and spectra wouldn't show it as it stands. Members can differ in their site and coverage, and their own records have the known errors."], "members": [{"member": "SiHCl3", "note": "2p3/2 of Si in SiHCl3, bonded to H and 3 Cl, and to Ir of the surface; counted from free SiHCl3's Si bonded to H and 3 Cl; its sort is unchecked against measurements", "r²SCAN": -3.1, "RPBE": -3.11, "PBEsol": -2.86}, {"member": "SiCl4", "note": "2p3/2 of Si in SiCl4, bonded to 4 Cl, and to Ir of the surface; counted from free SiCl4's Si bonded to 4 Cl; its sort is unchecked against measurements", "r²SCAN": -3.16, "RPBE": -3.16, "PBEsol": -2.92}], "agreement": {"margin": 0.1, "all methods": {"on_each_member's_sign": {"agree": 2, "disagree": 0}, "on_each_pair's_order": {"agree": 0, "disagree": 0, "too_close_to_tell": 1}}, "RPBE against r²SCAN": {"on_each_member's_sign": {"agree": 2, "disagree": 0}, "on_each_pair's_order": {"agree": 0, "disagree": 0, "too_close_to_tell": 1}, "mean_difference": -0.005, "mean_absolute_difference_as_percent_of_the_mean_size": 0.2, "mean_absolute_difference_in_changes_between_members_as_percent_of_their_mean_size": null}, "PBEsol against r²SCAN": {"on_each_member's_sign": {"agree": 2, "disagree": 0}, "on_each_pair's_order": {"agree": 0, "disagree": 0, "too_close_to_tell": 1}, "mean_difference": 0.24, "mean_absolute_difference_as_percent_of_the_mean_size": 7.7, "mean_absolute_difference_in_changes_between_members_as_percent_of_their_mean_size": null}}}, {"quantity": "Cl 2p3/2 binding energy from the Fermi level, in eV", "methods_and_checks": ["Plane-wave PAW DFT in VASP 6.6.1, as the difference of total energies with and without a core hole, corrected on a surface for the hole's periodic images. Each functional takes the same structure, which r²SCAN+rVV10 in our DFT code relaxed, mostly from a learned potential's proposal. Each element's binding energies are tied to one measured line, so the functionals' agreement on their size shows little, and it's their changes between members that test them. The runs have a frozen core, and on our test molecules r²SCAN's 2p shifts of Al, Si, P and S were on average 6 to 7% larger than all-electron PySCF's, by up to 0.6 eV, and some metals' were off by as large a share or more. A small shift whose initial- and final-state parts nearly cancel can be off by a larger one. A member with unlike atoms of an element gives the sort that its note names. Unless the quantity names an element, that atom can be of another element from one member to the next, as the one that binds comes first. Outside metals each face has its own zero, its vacuum level, so a change of binding energy between faces includes that of their potentials, and spectra wouldn't show it as it stands. Members can differ in their site and coverage, and their own records have the known errors."], "members": [{"member": "SiHCl3", "note": "2p3/2 of Cl in SiHCl3, bonded to Si, and to Ir of the surface; its sort is unchecked against measurements", "r²SCAN": 198.28, "RPBE": 198.34, "PBEsol": 198.35}, {"member": "SiCl4", "note": "2p3/2 of Cl in SiCl4, bonded to Si, and to Ir of the surface; its sort is unchecked against measurements", "r²SCAN": 198.33, "RPBE": 198.38, "PBEsol": 198.4}], "agreement": {"margin": 0.1, "all methods": {"on_each_member's_sign": {"agree": 2, "disagree": 0}, "on_each_pair's_order": {"agree": 0, "disagree": 0, "too_close_to_tell": 1}}, "RPBE against r²SCAN": {"on_each_member's_sign": {"agree": 2, "disagree": 0}, "on_each_pair's_order": {"agree": 0, "disagree": 0, "too_close_to_tell": 1}, "mean_difference": 0.055, "mean_absolute_difference_as_percent_of_the_mean_size": 0.0, "mean_absolute_difference_in_changes_between_members_as_percent_of_their_mean_size": null}, "PBEsol against r²SCAN": {"on_each_member's_sign": {"agree": 2, "disagree": 0}, "on_each_pair's_order": {"agree": 0, "disagree": 0, "too_close_to_tell": 1}, "mean_difference": 0.07, "mean_absolute_difference_as_percent_of_the_mean_size": 0.0, "mean_absolute_difference_in_changes_between_members_as_percent_of_their_mean_size": null}}}, {"quantity": "shift from the substrate's own line, of a surface atom that the species has changed, in eV", "methods_and_checks": ["Plane-wave PAW DFT in VASP 6.6.1, as the difference of total energies with and without a core hole, corrected on a surface for the hole's periodic images. Each functional takes the same structure, which r²SCAN+rVV10 in our DFT code relaxed, mostly from a learned potential's proposal. Each element's binding energies are tied to one measured line, so the functionals' agreement on their size shows little, and it's their changes between members that test them. The runs have a frozen core, and on our test molecules r²SCAN's 2p shifts of Al, Si, P and S were on average 6 to 7% larger than all-electron PySCF's, by up to 0.6 eV, and some metals' were off by as large a share or more. A small shift whose initial- and final-state parts nearly cancel can be off by a larger one. A member with unlike atoms of an element gives the sort that its note names. Unless the quantity names an element, that atom can be of another element from one member to the next, as the one that binds comes first. Outside metals each face has its own zero, its vacuum level, so a change of binding energy between faces includes that of their potentials, and spectra wouldn't show it as it stands. Members can differ in their site and coverage, and their own records have the known errors."], "members": [{"member": "SiHCl3", "note": "4f7/2 of surface Ir bonded to 9 Ir, and to Si of the species; its sort is unchecked against measurements", "r²SCAN": -0.27, "RPBE": -0.27, "PBEsol": -0.28}, {"member": "SiCl4", "note": "4f7/2 of surface Ir bonded to 9 Ir, and to Si of the species; its sort is unchecked against measurements", "r²SCAN": -0.28, "RPBE": -0.29, "PBEsol": -0.3}], "agreement": {"margin": 0.1, "all methods": {"on_each_member's_sign": {"agree": 2, "disagree": 0}, "on_each_pair's_order": {"agree": 0, "disagree": 0, "too_close_to_tell": 1}}, "RPBE against r²SCAN": {"on_each_member's_sign": {"agree": 2, "disagree": 0}, "on_each_pair's_order": {"agree": 0, "disagree": 0, "too_close_to_tell": 1}, "mean_difference": -0.005, "mean_absolute_difference_as_percent_of_the_mean_size": 1.8, "mean_absolute_difference_in_changes_between_members_as_percent_of_their_mean_size": null}, "PBEsol against r²SCAN": {"on_each_member's_sign": {"agree": 2, "disagree": 0}, "on_each_pair's_order": {"agree": 0, "disagree": 0, "too_close_to_tell": 1}, "mean_difference": -0.015, "mean_absolute_difference_as_percent_of_the_mean_size": 5.5, "mean_absolute_difference_in_changes_between_members_as_percent_of_their_mean_size": null}}}]}